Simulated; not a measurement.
{"formula": "Cu2ZnGeSe4", "space_group": "I-4", "property": "relaxed structure and ground state", "method": {"name": "rev-vdW-DF2", "program": "VASP 6.6.1", "in_general": "The crystal is relaxed with density functional theory in VASP, a plane-wave PAW code, using rev-vdW-DF2, a nonlocal van der Waals functional, with spin. DFT starts from a learned potential's guess (PET-MAD or PET-OMat) where that lies near the starting structure, and from the starting structure too where the guess goes far. A few collinear magnetic orders are tried wherever a moment survives, and the relaxation keeps the starting symmetry unless such an order lowers it. All this is at 0 K, for perfectly ordered crystals, without zero-point energy, spin–orbit coupling or a Hubbard U. VASP gives the energies, forces and stresses, and our own optimiser moves the atoms and the cell, with the stress corrected for the finite cutoff."}, "values": {"volume_Å3_per_atom": 22.2, "density_g_per_cm3": 5.43, "formation_energy_eV_per_atom": -0.343, "band_gap_eV": 0.0, "magnetic_order": "none"}, "structure": {"cell": {"a": 5.637, "c": 11.178}, "sites": [["Cu", "2a", 0, 0, 0], ["Cu", "2c", 0, 0.5, 0.25], ["Zn", "2b", 0, 0, 0.5], ["Ge", "2d", 0, 0.5, 0.75], ["Se", "8g", 0.2439, 0.2465, 0.1249]], "relaxed_in": "rev-vdW-DF2", "starting_structure": "a calculated one from the Open Quantum Materials Database", "before_relaxation": {"space_group": "I-4", "cell": {"a": 5.679, "c": 11.235}, "sites": [["Cu", "2a", 0, 0, 0], ["Cu", "2c", 0, 0.5, 0.25], ["Zn", "2b", 0, 0, 0.5], ["Ge", "2d", 0, 0.5, 0.75], ["Se", "8g", 0.2434, 0.2463, 0.1252]]}}, "notes_on_the_results": {"notes": ["Relaxed Cu₂ZnGeSe₄: space group I-4, 8 atoms in the primitive cell, 22.20 Å³ per atom, 5.43 g/cm³", "Neighbours: Cu1 has 4 Se at 2.40 Å [CuSe₄ tetrahedron]. Cu2 has 4 Se at 2.43 Å [CuSe₄ tetrahedron]. Zn has 4 Se at 2.46 Å [ZnSe₄ tetrahedron]. Ge has 4 Se at 2.44 Å [GeSe₄ tetrahedron]. Se has 2 Cu at 2.40 and 2.43 Å, 1 Ge at 2.44 Å and 1 Zn at 2.46 Å. The shortest Cu–Cu distance is 3.97 Å, Cu–Zn 3.97 Å, Cu–Ge 3.97 Å and Zn–Ge 3.97 Å.", "Formation energy: −0.343 eV per atom, from fcc Cu (space group Fm-3m), hcp Zn (space group P6_3/mmc), Ge (space group Fd-3m) and trigonal Se (space group P3_121).", "Magnetism: no moments. No lower state came from starting with parallel spins.", "Band gap (rev-vdW-DF2): none, or under 0.05 eV, as the valence and conduction bands touch or nearly do. They are at most 0.01 eV apart, and the search goes no further. The density of states at the Fermi level, averaged over about 0.1 eV, is under 0.02 per eV per atom."]}, "run_times": {"this_calculation": ["The learned potential PET-MAD, first guess at the structure, which DFT may not use (8 atoms): 13 s on 4 vCPUs (AMD EPYC).", "VASP, rev-vdW-DF2 single point, 4 runs (8 atoms): from 32 s (32 k-points, spin-polarised, light settings) to 81 s (128 k-points, spin-polarised, light settings) on 16 vCPUs, summing to 3.5 min.", "The learned potential PET-OMat, finite-difference Hessian to precondition DFT's relaxation (8 atoms): 10 s on 4 vCPUs (Intel Xeon).", "VASP, rev-vdW-DF2 relaxation (8 atoms, 128 k-points, 3 steps): 2.3 min on 16 vCPUs (Intel Xeon).", "VASP, rev-vdW-DF2 single point with band energies (8 atoms, 245 k-points, bands at 507 k-points): 4.5 min on 16 vCPUs (Intel Xeon).", "Together these used 2.8 vCPU-hours."]}}